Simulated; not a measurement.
{"formula": "TlFePuO6", "space_group": "P-31c", "property": "band gap", "method": {"name": "HSE06, without phonons or spin–orbit coupling", "program": "dft", "known_error": "We have no test on such magnets, and in our tests on four magnetic dioxides of actinides HSE06 missed the measured gap by 0.3 eV on average."}, "notes": ["Spin–orbit coupling, which is left out, may narrow this gap.", "In our tests on 202 insulators with thallium, it took 0.15 eV off the gap in the median, and up to 1.0.", "HSE06's band edges were sought on its k-mesh, at points where the ground state's bands lie at or near their edges, and where its own levels pointed to a narrower gap. So a place that symmetry doesn't fix is usually taken from those bands, and is only rough.", "HSE06 can hold up moments and open a false gap in a compound that is really a metal, as many with one d electron or a mixed valence are.", "HSE06 with spin–orbit coupling isn't set up here for magnets.", "Coordinates of k are in the reciprocal axes of the conventional cell.", "The remaining notes are on the crystal's structure and ground state.", "A partly filled 5f shell has several states in r²SCAN, and a calculation can end in one that is up to 0.1 eV per atom above the lowest, with another gap and another ranking of the magnetic orders.", "r²SCAN puts the filled 5f levels of plutonium too high and the empty ones too low, so the real gap may be much wider than r²SCAN's, as it was by 1.5 to 2 eV in our tests of three dioxides.", "The ground state's two gaps alone don't show whether spin–orbit coupling has inverted the bands.", "r²SCAN can choose the wrong magnetic order, or give one to a crystal that really has none."], "caution": "The crystal's structure or ground state is in some doubt; see the notes after the results.", "structure": {"cell": {"a": 5.335, "c": 9.455}, "sites": [["Tl", "2b", 0, 0, 0], ["Fe", "2c", "1/3", "2/3", 0.25], ["Pu", "2d", "2/3", "1/3", 0.25], ["O", "12i", 0.0078, 0.3591, 0.1356]], "relaxed_in": "r²SCAN", "starting_structure": "a calculated one from the Alexandria database"}, "values": {"band_gap_eV": 2.18, "gap_type": "indirect", "valence_top_at": "near k = (0.33, 0.33, 0.17)", "conduction_bottom_at": "near k = (0.66, −0.33, 0.21)", "least_direct_gap_eV": 2.22, "least_direct_gap_at": "near k = (0.33, 0.33, 0.17)", "band_gap_with_spin_orbit_eV": null}, "ground_state": {"method": "r²SCAN", "program": "dft", "energy_above_hull_meV_per_atom": 124, "band_gap_eV": 0.55, "band_gap_with_spin_orbit_eV": 0.35, "magnetic_order": "antiferromagnetic", "kind_of_order_is_decided_in_this_method": false}, "notes_on_the_results": {"notes": ["At their nearest, the two edges' k-points lie 0.26 Å⁻¹ apart.", "The remaining notes are on the crystal's structure and ground state.", "The ground state's moments on plutonium are the spins alone, without the orbital moments that spin–orbit coupling brings. The real moments on plutonium, and their order, may be quite different, or they may vanish.", "The magnetic order is undecided, since the lowest states are too close to rank with confidence.", "The gap depends on the order: in r²SCAN and on the same k-points, another state, with a net moment of 7.0 μB per formula unit, has a gap that is 0.09 eV narrower."]}, "run_times": {"this_property": ["HSE06 single point with band energies, 2 runs (18 atoms, 48 k-points, bands at 5 k-points, spin-polarised): 4.5 to 12 min each on 16 vCPUs.", "PBEsol+U single point, 2 runs (18 atoms, 12 k-points, spin-polarised): 18 to 24 s each on 4 vCPUs (Intel Xeon).", "PBEsol+U search for the lowest filling of the orbitals (18 atoms, 12 k-points, spin-polarised, light settings): 4.0 min on 4 vCPUs (Intel Xeon).", "Together these used 4.8 vCPU-hours."]}}